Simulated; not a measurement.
{"formula": "Zn4SeS3", "space_group": "P-43m", "property": "a dopant's or impurity's charge states, levels and formation energy", "of": {"defect": "Ag on Zn's site"}, "series": ["Guests on Zn's site in Zn4SeS3 (P-43m)", "Ag on Zn's site in different crystals"], "results": {"r²SCAN": {"method": {"name": "r²SCAN supercell at one k-point, searched from several starting structures in PBEsol, corrected for its size, and set against HSE06's band edges, with the energies of the states that are stable or nearly so from a larger supercell of 96 atoms", "program": "VASP 6.6.1 for the supercells and the alignment of the band edges, and our DFT code for the host's permittivities, gap in HSE06 and competing phases, with our own scripts for the search, the relaxations and the size correction", "known_error": "As it's run here, against 33 measured levels of 4d and 5d metals on a site (21 in Si or Ge), this method was 0.18 eV off on average, or 14% of the gap (35% at worst), and mostly too high, where guessing mid-gap is 26% off. Any that it didn't find in the gap (5) count as at its edge. That passed our mark. As it's run here, 23 levels of single acceptors were 0.20 eV from measured ones on average, or 48% of their mean depth, and mostly too deep. It gave no value for 1 more, which may be the harder ones. The tests of the method as it's run here weren't blind: the calculation, and our rules for which values count, were refined after results on those cases had been seen, though nothing was fitted to them. With earlier builds and no larger supercell, a blind test missed our pass mark on 15 acceptors, whose depths were 0.20 eV from measured ones on average (75% of the mean depth), and mostly too large. Localised holes have come out as much as 0.8 eV too deep, which for Zn in Ga₂O₃ was 108% of the measured depth. Formation energies were checked only for 8 interstitial 3d metals in Si, and were 0.43 eV (16%) from measured ones on average, and mostly too low.", "formation_energies": "They are VASP's, all raised by 0.02 eV, which is our DFT code's difference from it on single points at a charge of −1, each with its own elements. That is because VASP's PAW files here are lighter."}, "values": {"host_band_gap_in_HSE06_eV": 3.03, "stable_charges": [0, -1], "further_charges_may_be_stable": true, "transition_levels": [{"charges": "0/-1", "rests_on": "the carrier's orbital in the distorted cell without it, which avoids self-interaction", "above_valence_band_eV": 0.93, "below_conduction_band_eV": 2.11, "kind": "hole localised at the defect"}], "formation_energy_with_fermi_level_at_valence_band_top_eV": {"+2": 1.86, "0": 1.03, "-1": 1.95}, "formation_energy_with_fermi_level_in_mid_gap_eV": null, "growth_for_these_energies": {"favours_the_defect": "most", "chemical_potentials_from_elements_at_0_K_eV": {"Ag": -0.18, "Zn": -1.66}, "in_equilibrium_with": ["the phases into which the crystal would decompose, in its place", "solid AgSe₂ (structure by analogy)", "solid Ag₂Se from the Materials Project", "solid ZnSe from the Materials Project"]}, "unpaired_electrons": {"0": 1, "-1": 0}, "capture_of_a_carrier": {"charge_before": 0, "captures": "electron", "zero_phonon_line_eV": 2.11, "relaxation_energy_eV": 0.23, "mean_phonon_energy_meV": 29, "huang_rhys_factor": 7.9, "classical_barrier_to_nonradiative_capture_eV": 3.89, "emission_peak_if_radiative_eV": 1.88, "emission_width_at_300_K_eV": 0.27}}, "bader_charges": {"method": "Bader's partition of r²SCAN's density in our DFT code, on VASP's structures and spins, in units of e. They are usually much smaller than formal charges.", "by_the_cell's_charge": {"−1": {"guest": 0.36, "atom_that_it_replaces": 0.93, "nearest_neighbours": [{"element": "Se", "count": 1, "mean_charge": -0.82, "in_the_perfect_crystal": -0.84}, {"element": "S", "count": 3, "mean_charge": -0.95, "in_the_perfect_crystal": -0.97}]}}}, "second_code": {"method": "Our DFT code repeated the stable states in r²SCAN as single points on VASP's structures and spins, with its own PAW files and its own energies of the elements. It then searched each for a lower electronic state, with the spin free and the atoms held. The structures, the band edges, any change in a larger supercell and any hydrogen-like estimate are taken from the first calculation, so those aren't checked. For a localised carrier only the closed shell at its structure was repeated, since its energy is taken from that.", "levels_above_valence_band": {"(0/−1)": {"VASP_eV": 0.93, "dft_eV": 0.92, "difference_as_percent_of_the_gap": -0.4}}, "search_by_charge": {"−1": "It found no state more than 0.05 eV lower."}}}, "HSE06": {"method": {"name": "HSE06 supercell at one k-point, with the atoms relaxed from where r²SCAN left them after a search in PBEsol, and corrected for its size, with r²SCAN's changes of energy in a larger supercell of 96 atoms", "program": "Our DFT code, after the semilocal runs in VASP 6.6.1, with our own scripts for the search, the relaxations and the size correction", "known_error": "As it's run here, against 33 measured levels of 4d and 5d metals on a site (21 in Si or Ge), this method was 0.12 eV off on average, or 10% of the gap (32% at worst), and mostly too high, where guessing mid-gap is 26% off. Any that it didn't find in the gap (6) count as at its edge. That passed our mark. As it's run here, 22 levels of single acceptors were 0.12 eV from measured ones on average, or 29% of their mean depth. It gave no value for 2 more, which may be the harder ones. The tests of the method as it's run here weren't blind: the calculation, and our rules for which values count, were refined after results on those cases had been seen, though nothing was fitted to them. It usually binds a localised hole less deeply than the study in r²SCAN does."}, "values": {"host_band_gap_eV": 3.03, "stable_charges": [0, -1], "further_charges_may_be_stable": true, "transition_levels": [{"charges": "0/-1", "above_valence_band_eV": 0.65, "below_conduction_band_eV": 2.38}], "capture_of_a_carrier": {"charge_before": 0, "captures": "electron", "zero_phonon_line_eV": 2.38, "relaxation_energy_eV": 0.25, "mean_phonon_energy_meV": 30, "huang_rhys_factor": 8.2, "classical_barrier_to_nonradiative_capture_eV": 4.56, "emission_peak_if_radiative_eV": 2.13, "emission_width_at_300_K_eV": 0.28}}}, "DD-RSH-CAM": {"method": {"name": "DD-RSH-CAM supercell at one k-point, with the atoms relaxed from where r²SCAN left them after a search in PBEsol, and corrected for its size, with r²SCAN's changes of energy in a larger supercell of 96 atoms", "program": "Our DFT code, after the semilocal runs in VASP 6.6.1, with our own scripts for the search, the relaxations and the size correction", "known_error": "As it's run here, against 31 measured levels of 4d and 5d metals on a site (21 in Si or Ge), this method was 0.17 eV off on average, or 13% of the gap (32% at worst), and mostly too high, where guessing mid-gap is 25% off. Any that it didn't find in the gap (6) count as at its edge. That passed our mark. It gave no value for 2 more. As it's run here, 20 levels of single acceptors were 0.53 eV from measured ones on average, or 122% of their mean depth, and mostly too deep. We count that as a miss. It gave no value for 4 more, which may be the harder ones. The tests of the method as it's run here weren't blind: the calculation, and our rules for which values count, were refined after results on those cases had been seen, though nothing was fitted to them. Localised holes have come out over 1 eV too deep, which for Li in MgO is over 150% of the measured depth."}, "values": {"host_band_gap_eV": 3.71, "stable_charges": [1, 0, -1], "further_charges_may_be_stable": true, "transition_levels": [{"charges": "+1/0", "above_valence_band_eV": 0.17, "below_conduction_band_eV": 3.54}, {"charges": "0/-1", "above_valence_band_eV": 0.95, "below_conduction_band_eV": 2.76}], "capture_of_a_carrier": {"charge_before": 0, "captures": "electron", "zero_phonon_line_eV": 2.76, "relaxation_energy_eV": 0.28, "mean_phonon_energy_meV": 31, "huang_rhys_factor": 9.2, "classical_barrier_to_nonradiative_capture_eV": 5.39, "emission_peak_if_radiative_eV": 2.47, "emission_width_at_300_K_eV": 0.3}}}}, "agreement": "The functionals r²SCAN, HSE06 and DD-RSH-CAM agree that this defect can turn negative (an acceptor level), but not on whether it can also turn positive (a donor level): in r²SCAN and HSE06 it is stable at a charge of 0 and −1; in DD-RSH-CAM at +1, 0 and −1. A level counts here however deep it is, and needn't dope the crystal. Further charges may be stable in each. The one level that can be compared is (0/−1): r²SCAN, HSE06 and DD-RSH-CAM put it 31%, 21% and 26% of the way up their gaps, and differ by 10% of the gap. These results aren't independent: the hybrids start from r²SCAN's structures and spins, or from each other's, and try no other charge, and r²SCAN takes HSE06's band edges.", "explaining_quantities": {"about": "These are for the first supercell, and the charges that came out stable, except those whose energy is only an estimate. Each functional relaxes from the last one's structure, and stops once it's predicted to gain under 8 meV more (16 in r²SCAN, after its first step), so distances may be a few hundredths of an Å off its own minimum, or still the last one's. One k-point can split bonds that should be equal, by as much as 6% for a soft centre in a narrow gap, and so a splitting of that size doesn't show a real distortion. A guest's move off its site may be false too. Orbitals are Kohn–Sham ones at the supercell's one k-point, which misses the band edges, and count from that functional's own valence-band top with no correction for the cell's charge, so they aren't transition levels. The nearest atoms needn't all be bonded.", "host_band_edges_on_r²SCAN's_structure_with_the_mean_potentials_aligned": {"r²SCAN": {"valence_band_top_eV": 0.0, "conduction_band_bottom_eV": 2.4}, "HSE06": {"valence_band_top_eV": -0.42, "conduction_band_bottom_eV": 2.62}}, "host_static_permittivity_in_r²SCAN_principal_values": [8.8, 8.8, 8.8], "r²SCAN": {"moments_and_shares": "within VASP's atomic spheres", "nearest_atoms_of_the_replaced_atom_Å": {"S": [2.34, 2.34, 2.34], "Se": [2.42]}, "by_charge": {"0": {"nearest_atoms_Å": {"S": [2.46, 2.47, 2.49], "Se": [2.56]}, "guest_off_its_site_Å": 0.1, "largest_move_of_a_host_atom_Å": 0.17, "percent_of_the_trapped_carrier_on_the_guest": 36}, "-1": {"nearest_atoms_Å": {"S": [2.49, 2.49, 2.49], "Se": [2.63]}, "guest_off_its_site_Å": 0.13, "largest_move_of_a_host_atom_Å": 0.19, "the_cell's_moment_μB": 0, "highest_filled_orbital": {"eV": 0.34, "percent_on_the_guest": 33}, "lowest_empty_orbital": {"eV": 3.83, "percent_on_the_guest": 0}}}}, "HSE06": {"moments_and_shares": "Hirshfeld's and Voronoi's, in our DFT code", "nearest_atoms_of_the_replaced_atom_Å": {"S": [2.34, 2.34, 2.34], "Se": [2.42]}, "by_charge": {"0": {"nearest_atoms_Å": {"S": [2.44, 2.45, 2.47], "Se": [2.56]}, "guest_off_its_site_Å": 0.12, "largest_move_of_a_host_atom_Å": 0.15, "the_cell's_moment_μB": 1, "moment_on_the_guest_μB": 0.23, "highest_filled_orbital": {"eV": -0.16, "percent_on_the_guest": 14}, "lowest_empty_orbital": {"eV": 0.67, "percent_on_the_guest": 22}}, "-1": {"nearest_atoms_Å": {"S": [2.47, 2.47, 2.48], "Se": [2.59]}, "guest_off_its_site_Å": 0.12, "largest_move_of_a_host_atom_Å": 0.17, "the_cell's_moment_μB": 0, "highest_filled_orbital": {"eV": 0.31, "percent_on_the_guest": 22}, "lowest_empty_orbital": {"eV": 4.5, "percent_on_the_guest": 1}}}}, "DD-RSH-CAM": {"moments_and_shares": "Hirshfeld's and Voronoi's, in our DFT code", "nearest_atoms_of_the_replaced_atom_Å": {"S": [2.34, 2.34, 2.34], "Se": [2.42]}, "by_charge": {"+1": {"nearest_atoms_Å": {"S": [2.4, 2.41, 2.5], "Se": [2.59]}, "guest_off_its_site_Å": 0.19, "largest_move_of_a_host_atom_Å": 0.18, "the_cell's_moment_μB": 2, "moment_on_the_guest_μB": 0.32, "highest_filled_orbital": {"eV": -0.37, "percent_on_the_guest": 7}, "lowest_empty_orbital": {"eV": 0.78, "percent_on_the_guest": 16}}, "0": {"nearest_atoms_Å": {"S": [2.44, 2.45, 2.46], "Se": [2.55]}, "guest_off_its_site_Å": 0.11, "largest_move_of_a_host_atom_Å": 0.15, "the_cell's_moment_μB": 1, "moment_on_the_guest_μB": 0.21, "highest_filled_orbital": {"eV": -0.13, "percent_on_the_guest": 12}, "lowest_empty_orbital": {"eV": 1.24, "percent_on_the_guest": 21}}, "-1": {"nearest_atoms_Å": {"S": [2.47, 2.48, 2.48], "Se": [2.58]}, "guest_off_its_site_Å": 0.12, "largest_move_of_a_host_atom_Å": 0.17, "the_cell's_moment_μB": 0, "highest_filled_orbital": {"eV": 0.33, "percent_on_the_guest": 18}, "lowest_empty_orbital": {"eV": 5.16, "percent_on_the_guest": 1}}}}}, "structure": {"host": {"relaxed_in": "r²SCAN", "relaxed_by": "our DFT code", "cell": {"a": 5.459}, "sites": [["Zn", "4e", 0.2564, 0.2564, 0.2564], ["Se", "1a", 0, 0, 0], ["S", "3c", 0, 0.5, 0.5]], "starting_structure": "an ordered model of a disordered alloy, made by putting other elements into a structure from the Materials Project or the Crystallography Open Database and relaxing it with the learned potential PET-OMat"}, "defect_in_r²SCAN": {"supercell_vectors_Å": [[-5.459, -5.459, 5.459], [-5.459, 5.459, 5.459], [-5.459, 0.0, -10.918]], "the_16_nearest_atoms_from_the_guest_by_charge_Å": {"0": [["S", -1.59, 1.32, 1.34], ["S", 1.36, 1.32, -1.59], ["S", 1.36, -1.59, 1.35], ["Se", -1.47, -1.48, -1.48], ["Zn", -0.07, 2.57, 2.61], ["Zn", 2.62, 2.58, -0.08], ["Zn", 2.61, -0.1, 2.61], ["Zn", -0.04, 2.61, -2.88], ["Zn", -2.88, 2.61, -0.06], ["Zn", -2.88, -0.08, 2.64], ["Zn", 2.65, -0.08, -2.89], ["Zn", -0.02, -2.91, 2.64], ["Zn", 2.65, -2.91, -0.03], ["Zn", 0.01, -2.87, -2.85], ["Zn", -2.85, -2.87, -0.01], ["Zn", -2.86, -0.04, -2.87]], "-1": [["S", -1.59, 1.36, 1.35], ["S", 1.36, -1.6, 1.35], ["S", 1.35, 1.36, -1.59], ["Se", -1.52, -1.51, -1.53], ["Zn", 2.58, -0.1, 2.59], ["Zn", -0.11, 2.6, 2.6], ["Zn", 2.6, 2.61, -0.11], ["Zn", -2.89, -0.05, 2.58], ["Zn", 2.59, -0.06, -2.89], ["Zn", -0.06, -2.9, 2.6], ["Zn", 2.6, -2.9, -0.06], ["Zn", -0.05, 2.61, -2.9], ["Zn", -2.9, 2.62, -0.05], ["Zn", -2.86, -2.86, -0.1], ["Zn", -0.1, -2.87, -2.86], ["Zn", -2.88, -0.1, -2.88]]}}}, "notes": {"on all the methods": ["Charges from +3 to −2 were calculated, in a supercell of 48 atoms whose images lie 9.5 Å apart. There, at one mean-value k-point, away from Γ, VASP relaxed 49 defect structures with PBEsol, and then, with r²SCAN, the best at each charge that the defect held. A relaxation stops, often at its first step in the second functional, once it is predicted to gain under 4 meV more in the first or 8 meV in the second (16 after its first step), and that gain is counted. One that runs out of steps may have up to 50 meV left. The size correction (after Kumagai and Oba) uses a static permittivity of 8.8. Of the structures in PBEsol, 12 began from random distortions, at charges of +1, 0 and −1. Where PBEsol left other forms near the best there, the lowest few were relaxed in r²SCAN too. Last, seven in PBEsol began from the best structure of a nearby charge. That stage found no clearly lower state that is counted.", "Only the nearest neighbours are listed, so longer bonds may be left out.", "Every value leaves out spin–orbit coupling, which in r²SCAN narrows the host's gap by 0.05 eV (2%).", "The host was relaxed with its symmetry kept. On a coarser k-mesh that both codes took, VASP's gap with the supercell's PAW files differs from our DFT code's in HSE06 by −0.020 eV (−0.7%), and in DD-RSH-CAM by −0.018 eV (−0.5%).", "DD-RSH-CAM's share of exact exchange comes from the electronic permittivity in r²SCAN, and wasn't made self-consistent. Fitted to the screening in the random-phase approximation on r²SCAN's bands, its inverse range is 1.28 Å⁻¹.", "The search can still miss a lower structure. In 91 settled defects of a random sample, twelve further random starting structures at each charge that they held lowered the least energy at some Fermi level by over 0.1 eV in 11, in r²SCAN's first supercell. The median of those falls was 0.4 eV (17% of the gap), and the largest 1.9 eV. Counting unstable charges too, 27 of 424 states fell by over 0.1 eV. This record's values include no such further random structures.", "To scale any error here, 0.1 eV is 3.3% of this crystal's gap in HSE06. The tests and other runs of ours that the methods' notes cite mostly used earlier builds of the programs."], "on r²SCAN": ["Aligned by the mean electrostatic potential, HSE06's valence-band top lies 0.42 eV below r²SCAN's, and its conduction-band bottom 0.22 eV above r²SCAN's, whose gap is 2.40 eV with the supercell's settings. Unless it is said below, a deep level stays put while those edges move, so its depth changes by that edge's shift.", "With r²SCAN, VASP also relaxed the states that are stable or nearly so in a larger supercell, of 96 atoms whose images lie 13.4 Å apart, and corrected them likewise. That changed their energies by −0.04 eV at 0, −0.02 eV at 0 with the hole trapped and −0.01 eV at −1. The results include those changes, while the structures and the relaxation that follows a capture are the first cell's. Any other charge takes the change of the nearest one that was repeated without a trapped carrier. Counting from the valence-band top, the first cell alone gave (0/−1) at 0.91 eV.", "At the level (0/−1) the hole is localised on and around one Ag (one with 3 S and 1 Se neighbours). Its energy is taken from the orbital that it empties, in the distorted cell with that orbital filled, since r²SCAN would spread it out, and moves with the valence-band top from r²SCAN to HSE06. It isn't known whether the defect can turn positive, since no starting structure put a second hole into the first one's distortion.", "At a charge of −1, it has 3 S at 2.49 Å and 1 Se at 2.63 Å, where Zn had 3 S at 2.34 Å and 1 Se at 2.42 Å. At a charge of 0 the defect has the localised hole. 36% of its orbital is on one Ag, with 29% on one Se and 7% on one S nearby. The Ag's 3 bonds to S, of 2.49 Å, shorten by between 0.00 and 0.03 Å, and its bond to Se, of 2.63 Å, shortens by 0.07 Å.", "These energies put the crystal 8 meV per atom above its competing phases of other formulas, which is within the functional's error, so it is taken as level with them, which narrows the chemical potentials' range or fixes them.", "At a charge of 0 the defect can capture an electron from the conduction-band bottom, which frees 2.11 eV. The atoms then move, by 1.7 amu^½ Å in mass-weighted distance, and give 0.23 eV to phonons, so the emission peaks at 1.88 eV. Of that relaxation, 0.10 eV is the correction for the cell's size, mostly for the ions' polarisation beyond it. The motion and its forces are only those within the cell. By the forces that set off that motion, the phonons' mean energy is 29 meV, and so the Huang–Rhys factor is 7.9. That makes the band 0.19 eV wide at half its height in the cold, and 0.27 eV at 300 K. The two states' parabolas cross 3.9 eV up, which is the classical barrier to capture without light. Any error in HSE06's gap passes into these energies. Stiff modes rule the phonons' mean energy, so the Huang–Rhys factor is a lower bound. This isn't the light of a transition within Ag's own d or f shells, which wasn't calculated. In our tests of an earlier version of this method in GaN, emission peaks were 0.15 to 0.9 eV too low, or 4 to 26% of its gap.", "Where Ag has a partly filled d or f shell, its levels are less sure, since r²SCAN misplaces such a shell. The search stops at a charge of −2, though the defect may have room for more electrons. So a level may be missing, and the formation energy too high where the Fermi level is high. Runs beyond it were made, but some didn't settle or moved atoms too far out for this cell.", "These numbers aren't settled, and are only for information. With the Fermi level at the valence-band top, the formation energy came out at 1.41 eV at a charge of +1. In mid-gap the formation energy came out at 0.44 eV.", "With the Fermi level at the valence-band top, the formation energy is 2.44 eV at a charge of +3 and 6.71 eV at −2. By these runs those charges are never stable, and in a larger cell the defect may not keep them.", "With the Fermi level less than 1.08 eV below the conduction-band bottom its energy is below zero, so it would form until it had pushed the Fermi level back.", "HSE06 often makes so wide a gap too narrow, by a few tenths of an eV or, in the widest, by over 2 eV, so levels may lie further from one edge or both than is given, and one just inside the true gap may be missed. The edges' error also passes into the formation energies of charged states, and of those with a shallow or localised carrier.", "The chemical potentials rest on energies at 0 K in r²SCAN, by our DFT code, of the elements, the host and any competing phases, each relaxed within its symmetry and searched for lower magnetic states in small cells. Those phases were picked from lists of known and predicted crystals by earlier calculations and learned potentials' estimates, so one may have been missed. Unmeasured cells that seem to be only the host with a little of the guest weren't counted.", "The potentials depend on a compound of which our lists have no measured structure. If it isn't really so stable, the defect would usually cost less."], "on HSE06": ["Our DFT code then relaxed the perfect cell and eight of the defect's structures in HSE06, on the same lattice. The perfect cell's atoms hardly moved. The valence-band top and the gap of 3.03 eV are HSE06's by our DFT code for the crystal's own cell, whose atoms were relaxed likewise, but on a k-mesh and with its symmetry kept. That hardly changed the gap.", "At each structure's end our DFT code searched for a lower electronic state, with the net spin free. The atoms were held in that search, so it can miss a state that is lower only once they have moved. For the states that count it found none more than 0.03 eV lower.", "With r²SCAN, VASP also relaxed the states that are stable or nearly so in a larger supercell, of 96 atoms whose images lie 13.4 Å apart, and corrected them likewise. That changed their energies by −0.02 eV at 0 and −0.01 eV at −1. HSE06 wasn't run in that cell, and its energies at those charges are given the same changes. Any other charge takes the change of the nearest one that was repeated without a trapped carrier. Where its own hole is spread and not trapped, that state takes the change of the one without it.", "As the Fermi level rises through the gap, the defect's charge goes from 0 to −1. (0/−1) lies 0.65 eV above the valence-band top and 2.38 eV below the conduction-band bottom. No positive state was found to be stable in the gap (but no starting structure put a second hole into the first one's distortion).", "Counting from the valence-band top, the study from r²SCAN's energies, in the same gap, has (0/−1) at 0.93 eV. That study's energy at a charge of 0 isn't plain r²SCAN's, whose self-interaction tends to spread a carrier. The trapped hole's energy is taken from its orbital, as calculated in the same structure without that carrier.", "At a charge of −1, it has 3 S at 2.48 Å and 1 Se at 2.59 Å, where Zn had 3 S at 2.34 Å and 1 Se at 2.42 Å. At a charge of 0, with one unpaired electron and 59% of the atoms' spin on one Se and one Ag, it has 3 S at 2.44 to 2.47 Å and 1 Se at 2.56 Å, where Zn had 3 S at 2.34 Å and 1 Se at 2.42 Å.", "The defect's own relaxation in HSE06 gained 0.14 eV at +3, 0.02 eV at +2, 0.02 eV at +1, 0.01 eV at 0, 0.01 eV at −1 and 0.03 eV at −2. With self-interaction taken out, the study in r²SCAN traps a hole 0.93 eV from the valence-band top, at a charge of 0. Methods can differ by half an eV or more on such a carrier, even on one structure.", "At a charge of 0 the defect can capture an electron from the conduction-band bottom, which frees 2.38 eV. The atoms then move, by 1.8 amu^½ Å in mass-weighted distance, and give 0.25 eV to phonons, so the emission peaks at 2.13 eV. Of that relaxation, 0.10 eV is the correction for the cell's size, mostly for the ions' polarisation beyond it. The motion and its forces are only those within the cell. By the forces that set off that motion, the phonons' mean energy is 30 meV, and so the Huang–Rhys factor is 8.2. That makes the band 0.20 eV wide at half its height in the cold, and 0.28 eV at 300 K. The two states' parabolas cross 4.6 eV up, which is the classical barrier to capture without light. Any error in HSE06's gap passes into these energies. Stiff modes rule the phonons' mean energy, so the Huang–Rhys factor is a lower bound. This isn't the light of a transition within Ag's own d or f shells, which wasn't calculated. This hybrid's light, as it's calculated here, wasn't checked against measurement.", "Where Ag has a partly filled d or f shell, its levels are less sure, since its starting structures and spins come from semilocal functionals, and a hybrid too can misplace such a shell. The search stops at a charge of −2, though the defect may have room for more electrons. So a level may be missing where the Fermi level is high. Runs beyond it were made, but some didn't settle or moved atoms too far out for this cell.", "HSE06 often makes so wide a gap too narrow, by a few tenths of an eV or, in the widest, by over 2 eV, so levels may lie further from one edge or both than is given, and one just inside the true gap may be missed.", "The search can miss holes that are trapped on separate anions, and the hybrid was given a further start for them only where its notes say so, on one choice of atoms. So a state with several holes may lie lower than any here, by some tenths of an eV or more, which would move or add levels on the valence band's side."], "on DD-RSH-CAM": ["Our DFT code then relaxed the perfect cell and eight of the defect's structures in DD-RSH-CAM, on the same lattice. The perfect cell's atoms hardly moved. The valence-band top and the gap of 3.71 eV are DD-RSH-CAM's by our DFT code for the crystal's own cell, whose atoms were relaxed likewise, but on a k-mesh and with its symmetry kept. That widened the gap by 0.01 eV. DD-RSH-CAM's share of exact exchange falls from 100% at short range to 18% at long range, which is the inverse of the crystal's electronic permittivity, and is half way between at 0.4 Å.", "The study in r²SCAN doesn't give +1 as a stable charge. In the hybrid, our test of the orbitals doesn't show the last carriers there to be the band's own. They may still lie largely on the host's atoms, so that charge is less sure.", "At each structure's end our DFT code searched for a lower electronic state, with the net spin free. The atoms were held in that search, so it can miss a state that is lower only once they have moved. For the states that count it found none more than 0.03 eV lower.", "With r²SCAN, VASP also relaxed the states that are stable or nearly so in a larger supercell, of 96 atoms whose images lie 13.4 Å apart, and corrected them likewise. That changed their energies by −0.02 eV at 0 and −0.01 eV at −1. DD-RSH-CAM wasn't run in that cell, and its energies at those charges are given the same changes. Any other charge takes the change of the nearest one that was repeated without a trapped carrier. Where its own hole is spread and not trapped, that state takes the change of the one without it.", "As the Fermi level rises through the gap, the defect's charge goes from +1 to 0, then −1. (+1/0) lies 0.17 eV above the valence-band top and 3.54 eV below the conduction-band bottom. (0/−1) lies 0.95 eV above the valence-band top and 2.76 eV below the conduction-band bottom.", "Counting from the valence-band top, the study from r²SCAN's energies, in HSE06's gap of 3.0 eV, has (0/−1) at 0.93 eV. That puts (0/−1) 2.11 eV below HSE06's conduction-band bottom. That study's energy at a charge of 0 isn't plain r²SCAN's, whose self-interaction tends to spread a carrier. The trapped hole's energy is taken from its orbital, as calculated in the same structure without that carrier.", "At a charge of −1, it has 3 S at 2.48 Å and 1 Se at 2.58 Å, where Zn had 3 S at 2.34 Å and 1 Se at 2.42 Å. At a charge of 0, with one unpaired electron and 61% of the atoms' spin on one Se and one Ag, it has 3 S at 2.44 to 2.46 Å and 1 Se at 2.55 Å, where Zn had 3 S at 2.34 Å and 1 Se at 2.42 Å. At a charge of +1, with two unpaired electrons and 67% of the atoms' spin on one Se, two S and one Ag, it has 3 S at 2.40 to 2.50 Å and 1 Se at 2.59 Å, where Zn had 3 S at 2.34 Å and 1 Se at 2.42 Å.", "At a charge of +3 it can rearrange, but the best such structure that was found misses being stable by 0.55 eV where it comes nearest: it has 2 S at 2.30 Å and 1 Se at 2.45 Å, where Zn had 3 S at 2.34 Å and 1 Se at 2.42 Å (of which 1 S is now 3.60 Å away), and lies 1.3 Å off the site, and one Se atom has moved 1.7 Å towards the defect's site, and one S and one Se have formed a bond of 2.19 Å.", "The defect's own relaxation in DD-RSH-CAM gained 0.17 eV at +3, 0.05 eV at +2, 0.03 eV at +1, 0.02 eV at 0, 0.01 eV at −1 and 0.03 eV at −2. With self-interaction taken out, the study in r²SCAN traps a hole 0.93 eV from the valence-band top, at a charge of 0. Methods can differ by half an eV or more on such a carrier, even on one structure.", "At a charge of 0 the defect can capture an electron from the conduction-band bottom, which frees 2.76 eV. The atoms then move, by 2.0 amu^½ Å in mass-weighted distance, and give 0.28 eV to phonons, so the emission peaks at 2.47 eV. Of that relaxation, 0.11 eV is the correction for the cell's size, mostly for the ions' polarisation beyond it. The motion and its forces are only those within the cell. By the forces that set off that motion, the phonons' mean energy is 31 meV, and so the Huang–Rhys factor is 9.2. That makes the band 0.22 eV wide at half its height in the cold, and 0.30 eV at 300 K. The two states' parabolas cross 5.4 eV up, which is the classical barrier to capture without light. Any error in DD-RSH-CAM's gap passes into these energies. Stiff modes rule the phonons' mean energy, so the Huang–Rhys factor is a lower bound. This isn't the light of a transition within Ag's own d or f shells, which wasn't calculated. This hybrid's light, as it's calculated here, wasn't checked against measurement.", "Where Ag has a partly filled d or f shell, its levels are less sure, since its starting structures and spins come from semilocal functionals, and a hybrid too can misplace such a shell. The search stops at a charge of −2, though the defect may have room for more electrons. So a level may be missing where the Fermi level is high. Runs beyond it were made, but some didn't settle or moved atoms too far out for this cell.", "No starting structure put a second hole into the first one's distortion, so a state with two may lie lower than any here, which would deepen its level or add one.", "The search can miss holes that are trapped on separate anions, and the hybrid was given a further start for them only where its notes say so, on one choice of atoms. So a state with several holes may lie lower than any here, by some tenths of an eV or more, which would move or add levels on the valence band's side."]}, "run_times": ["HSE06 single point, with a search for lower states, in our DFT code, 2 runs (48 atoms): 123 to 127 s each on 8 vCPUs (AMD EPYC, Intel Xeon).", "HSE06 relaxation, with a search for lower states, in our DFT code, 9 runs (48 atoms): 52 to 1,151 s each on 8 vCPUs (AMD EPYC, Intel Xeon).", "HSE06 band edges of the host in our DFT code, 2 runs (8 atoms): 10 s each on 16 vCPUs (Intel Xeon).", "HSE06 relaxation of the host's own cell in our DFT code (8 atoms): 12 s on 8 vCPUs (AMD EPYC).", "DD-RSH-CAM single point, with a search for lower states, in our DFT code, 2 runs (48 atoms): 62 to 678 s each on 8 vCPUs (AMD EPYC, Intel Xeon).", "DD-RSH-CAM relaxation, with a search for lower states, in our DFT code, 9 runs (48 atoms): 73 to 1,890 s each on 8 vCPUs (AMD EPYC, Intel Xeon).", "DD-RSH-CAM band edges of the host in our DFT code, 2 runs (8 atoms): 15 to 16 s each on 16 vCPUs (AMD EPYC, Intel Xeon).", "DD-RSH-CAM relaxation of the host's own cell in our DFT code (8 atoms): 11 s on 8 vCPUs (AMD EPYC).", "HSE06 single point of a reference in our DFT code, 2 runs (1 to 2 atoms): 9 to 24 s each on 8 vCPUs (AMD EPYC).", "r²SCAN single point, with a search for lower states, in our DFT code, 3 runs (48 atoms): 29 to 47 s each on 8 vCPUs (AMD EPYC, Intel Xeon).", "r²SCAN single point of a reference in our DFT code, 2 runs (1 to 2 atoms): 4 s each on 8 vCPUs (AMD EPYC)."]}